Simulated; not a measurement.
{"material": "amorphous Si₉₅H₅ at 2.381 g/cm³", "nominal_atomic_percent": {"H": 5.0, "Si": 95.0}, "how_its_cells_were_made": "Learned potentials (NEPs) cooled 6 melts of about 104 atoms (starting temperature 1900 to 2200 K) at 4.2 to 280 K/ps, at the stated density. Of several coolings of each, the amorphous one of lowest energy was annealed by the learned potential PET-MAD. The amorphous ones were 5 from NEP89 and 1 from the NEP fitted to PBEsol. VASP, in r²SCAN+rVV10 without spin, then relaxed each glass's atoms at 0 K. Springs hindered gas molecules from forming while it was hot. The density is an input. So fast a quench leaves far more dangling bonds than a real film has, and the composition may really crystallise or unmix.", "cell": "Number 3 of 6. One cell's values scatter about the glass's.", "atoms_in_the_cell": {"H": 6, "Si": 99}, "structure": {"method": "A learned potential's quench, last relaxed in r²SCAN+rVV10 by our DFT code.", "cubic_cell_side_angstrom": 12.479, "positions_angstrom": {"H": [[4.8, 2.08, 2.82], [5.02, 3.95, 9.85], [6.99, 2.5, 2.08], [5.96, 3.44, 11.65], [4.19, 4.77, 12.47], [5.41, 11.97, 2.75]], "Si": [[1.41, 4.79, 11.27], [3.49, 2.16, 5.61], [3.22, 10.46, 7.5], [4.03, 11.33, 2.09], [5.27, 9.7, 1.03], [10.56, 1.22, 3.04], [3.05, 7.09, 1.58], [8.25, 7.02, 6.06], [11.04, 0.1, 9.56], [5.77, 4.99, 3.44], [5.64, 0.68, 8.82], [8.71, 7.23, 0.68], [2.03, 12.31, 8.37], [11.66, 8.12, 1.72], [0.89, 2.6, 10.58], [2.84, 5.02, 0.59], [8.1, 3.02, 7.91], [9.36, 12.27, 6.29], [0.58, 4.31, 3.58], [10.3, 4.23, 10.31], [4.91, 5.4, 9.16], [2.73, 3.49, 7.35], [1.11, 9.4, 10.89], [4.3, 3.2, 3.7], [11.48, 2.45, 9.28], [11.39, 8.04, 4.03], [6.24, 9.84, 5.07], [11.49, 11.44, 6.15], [5.15, 11.42, 10.39], [10.24, 8.82, 12.41], [8.62, 9.69, 9.14], [2.63, 1.96, 9.18], [1.84, 0.8, 4.8], [8.4, 10.67, 4.93], [9.97, 12.21, 11.55], [2.69, 5.99, 9.72], [6.48, 0.63, 0.35], [8.78, 10.26, 11.4], [1.46, 1.75, 1.74], [10.73, 11.49, 2.48], [3.09, 8.15, 10.52], [1.49, 5.45, 7.8], [11.83, 5.11, 6.84], [2.12, 6.95, 6.2], [1.43, 8.77, 1.94], [9.04, 3.42, 12.05], [8.27, 1.34, 11.54], [6.8, 1.53, 4.73], [4.52, 7.83, 12.42], [0.2, 1.96, 3.7], [6.19, 8.02, 6.5], [11.12, 4.47, 2.37], [4.37, 6.68, 5.73], [8.6, 5.08, 8.98], [11.77, 5.78, 11.28], [6.94, 4.42, 12.27], [4.35, 0.66, 11.79], [4.62, 2.28, 10.2], [1.57, 9.13, 6.5], [6.61, 3.52, 6.18], [4.55, 6.92, 3.37], [5.32, 0.79, 6.44], [11.65, 8.04, 10.7], [7.58, 5.2, 4.91], [4.43, 9.54, 9.27], [12.09, 9.76, 7.6], [9.11, 11.86, 8.48], [7.22, 3.98, 1.99], [10.59, 2.62, 1.13], [8.2, 8.55, 2.54], [11.79, 11.91, 0.47], [9.91, 6.35, 7.57], [12.44, 1.68, 0.05], [8.99, 2.24, 4.34], [9.22, 8.46, 4.62], [6.69, 10.9, 12.13], [0.4, 11.07, 9.39], [6.54, 8.64, 8.69], [6.84, 0.27, 2.62], [10.81, 6.13, 0.88], [2.66, 0.04, 0.74], [0.59, 0.6, 6.69], [5.97, 8.72, 3.02], [11.86, 2.69, 7.01], [0.28, 6.22, 4.93], [1.28, 10.6, 0.4], [4.74, 4.7, 6.97], [4.56, 11.2, 5.81], [6.83, 6.56, 9.71], [2.46, 3.7, 2.37], [6.68, 6.71, 12.01], [9.05, 4.33, 3.38], [9.71, 2.1, 6.47], [10.54, 8.35, 8.63], [8.47, 10.95, 2.62], [3.02, 11.4, 4.13], [1.56, 9.66, 4.14], [7.81, 1.14, 9.27], [11.88, 10.38, 4.15]]}}, "density": {"method": "It's an input.", "g_per_cm3": 2.38}, "pressure": {"method": "The static pressure at that density, in r²SCAN+rVV10 by our DFT code.", "known_error": "It was within 1.5 GPa of VASP's in 19 films. It depends on the quench, and isn't a prediction of a deposited film's stress.", "gpa": 4.2}, "thermal_conductivity": {"method": "Calculated by the harmonic theory of Allen and Feldman, in r²SCAN+rVV10 without spin, by our plane-wave PAW DFT code. That relaxed the cell's atoms again at its volume, to 0.003 eV/Å, and found its force constants by perturbation theory, at 500 eV and the k-point (¼, ¼, ¼). They were interpolated to 4×4×4 wavevectors. The long-ranged forces of the Born charges are left out in this cell, where the filled and empty levels at that k-point, which may be a defect's, lie within 0.5 eV, and the levels there are smeared by 0.05 eV. A mode's diffusivity sums its couplings to the others by the heat flux, and we gave that sum's delta function a Gaussian's standard deviation of 1.2 meV, which is four spacings of the lower half of the modes. The modes have Bose–Einstein statistics, and the structure is frozen at every temperature. Anharmonicity, the long free paths of sound waves, any electrons' heat and a film's interfaces are left out.", "known_error": "It failed its check, and can read far too low. For 17 films of silicon nitride, silicon and carbon at room temperature, it gave a median 0.7 of the measured value, and 0.4 to 1.0 for eight in ten. It told them apart no better than one constant does. Hydrogenated silicon came out at a third of the measured value, and a bulk diamond-like carbon at under a tenth. Three carbon films read 0.8 to 1.5 at room temperature, and 0.4 to 0.9 at 100 K.", "cautions": ["Some of these results are doubtful; see the notes after them."], "at_300_k_w_per_m_k": 0.848, "along_x_y_and_z_at_300_k_w_per_m_k": [0.875, 0.854, 0.814], "by_temperature_w_per_m_k": {"100 K": 0.498, "150 K": 0.66, "200 K": 0.755, "250 K": 0.812, "300 K": 0.848, "400 K": 0.887, "500 K": 0.908, "600 K": 0.919}, "notes_on_the_results": {"cautions": ["In this cell, halving or doubling the Gaussian changes the value at 300 K by 11%.", "In this cell, halving or doubling the Gaussian changes the value at 100 K by 16%."]}}, "run_times": ["r²SCAN+rVV10 relaxation, perturbation theory and Allen–Feldman sums in our DFT code (105 atoms): 1,519 s on 16 vCPUs (AMD EPYC)."]}